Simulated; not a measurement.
{"formula": "Sr3Fe3N5", "space_group": "P-1", "property": "infrared spectrum", "method": {"name": "r²SCAN, from the harmonic vibrations at Γ and the Born charges, with those charges from Berry phases, and with the electronic permittivity in HSE06", "program": "dft", "known_error": "In our tests of r²SCAN on 200 measured infrared and Raman lines of 41 crystals, half of the frequencies were within 1.6% and nine in ten within 7%, soft ones worst, but no intensity was compared with a measurement; none of those tests was on a magnet."}, "notes": ["In our tests HSE06's electronic permittivity was 5% below the measured one in MnO, and 7 to 25% below PBEsol+U's in four oxides.", "By symmetry, the optical modes are 33Ag, seen in Raman spectra alone; and 30Au, seen in infrared spectra alone.", "Only a few kinds of bond are examined in naming a mode's motion, so it may also stretch others.", "The lines are at their harmonic, transverse frequencies. Stability away from Γ wasn't calculated. Intensities are areas, averaged over directions and for a mole of the formula as it's written. A relative one has the largest as 100, and is null where symmetry forbids the line. Only the main shares of the kinetic energy are given.", "The remaining notes are on the crystal's structure and ground state.", "r²SCAN can choose the wrong magnetic order, or give one to a crystal that really has none."], "caution": "Some of these results are doubtful; see the notes after them.", "structure": {"cell": {"a": 5.724, "b": 7.235, "c": 8.735, "alpha": 108.83, "beta": 104.74, "gamma": 94.99}, "sites": [["Sr", "2i", 0.1593, 0.179, 0.2074], ["Sr", "2i", 0.1667, 0.3665, 0.8774], ["Sr", "2i", 0.3041, 0.9153, 0.6092], ["Fe", "2i", 0.1887, 0.4586, 0.575], ["Fe", "2i", 0.4077, 0.6237, 0.2972], ["Fe", "2i", 0.411, 0.8269, 0.9779], ["N", "2i", 0.1273, 0.5598, 0.3819], ["N", "2i", 0.2584, 0.0301, 0.9119], ["N", "2i", 0.3042, 0.2124, 0.521], ["N", "2i", 0.2997, 0.7251, 0.1246], ["N", "2i", 0.4342, 0.6136, 0.7778]], "relaxed_in": "r²SCAN", "starting_structure": "a calculated one from the Materials Project"}, "values": {"infrared_active_lines": 30, "strongest_line_cm-1": 531, "its_intensity_km_per_mol": 1053, "total_intensity_km_per_mol": 9058, "highest_polar_longitudinal_frequency_cm-1": 710, "lines": [{"frequency_cm-1": 59, "symmetry": "Au", "relative_intensity": 9, "raman_active": false, "kinetic_energy": "Sr 68%, Fe 21%"}, {"frequency_cm-1": 78, "symmetry": "Ag", "relative_intensity": null, "raman_active": true, "kinetic_energy": "Sr 96%"}, {"frequency_cm-1": 94, "symmetry": "Au", "relative_intensity": 5, "raman_active": false, "kinetic_energy": "Sr 69%, Fe 17%"}, {"frequency_cm-1": 102, "symmetry": "Ag", "relative_intensity": null, "raman_active": true, "kinetic_energy": "Sr 76%"}, {"frequency_cm-1": 108, "symmetry": "Ag", "relative_intensity": null, "raman_active": true, "kinetic_energy": "Sr 83%"}, {"frequency_cm-1": 109, "symmetry": "Au", "relative_intensity": 3, "raman_active": false, "kinetic_energy": "Sr 83%"}, {"frequency_cm-1": 119, "symmetry": "Ag", "relative_intensity": null, "raman_active": true, "kinetic_energy": "Sr 75%, Fe 18%"}, {"frequency_cm-1": 124, "symmetry": "Au", "relative_intensity": 4, "raman_active": false, "kinetic_energy": "Sr 81%"}, {"frequency_cm-1": 126, "symmetry": "Ag", "relative_intensity": null, "raman_active": true, "kinetic_energy": "Sr 84%"}, {"frequency_cm-1": 128, "symmetry": "Au", "relative_intensity": 8, "raman_active": false, "kinetic_energy": "Sr 88%"}, {"frequency_cm-1": 132, "symmetry": "Au", "relative_intensity": 3, "raman_active": false, "kinetic_energy": "Sr 79%, Fe 16%"}, {"frequency_cm-1": 139, "symmetry": "Ag", "relative_intensity": null, "raman_active": true, "kinetic_energy": "Sr 81%"}, {"frequency_cm-1": 145, "symmetry": "Ag", "relative_intensity": null, "raman_active": true, "kinetic_energy": "Sr 67%, Fe 17%, N 16%"}, {"frequency_cm-1": 150, "symmetry": "Ag", "relative_intensity": null, "raman_active": true, "kinetic_energy": "Sr 85%"}, {"frequency_cm-1": 158, "symmetry": "Au", "relative_intensity": 1, "raman_active": false, "kinetic_energy": "Sr 69%, Fe 24%"}, {"frequency_cm-1": 163, "symmetry": "Ag", "relative_intensity": null, "raman_active": true, "kinetic_energy": "Sr 48%, Fe 41%"}, {"frequency_cm-1": 171, "symmetry": "Ag", "relative_intensity": null, "raman_active": true, "kinetic_energy": "Sr 49%, Fe 29%, N 22%"}, {"frequency_cm-1": 176, "symmetry": "Au", "relative_intensity": 36, "raman_active": false, "kinetic_energy": "Sr 43%, Fe 39%, N 18%"}, {"frequency_cm-1": 182, "symmetry": "Au", "relative_intensity": 15, "raman_active": false, "kinetic_energy": "Sr 48%, Fe 36%, N 15%"}, {"frequency_cm-1": 186, "symmetry": "Ag", "relative_intensity": null, "raman_active": true, "kinetic_energy": "Sr 53%, Fe 33%"}, {"frequency_cm-1": 194, "symmetry": "Ag", "relative_intensity": null, "raman_active": true, "kinetic_energy": "Fe 60%, Sr 22%, N 18%"}, {"frequency_cm-1": 205, "symmetry": "Au", "relative_intensity": 13, "raman_active": false, "kinetic_energy": "Fe 54%, Sr 31%, N 16%"}, {"frequency_cm-1": 208, "symmetry": "Ag", "relative_intensity": null, "raman_active": true, "kinetic_energy": "Fe 59%, Sr 22%, N 18%"}, {"frequency_cm-1": 216, "symmetry": "Ag", "relative_intensity": null, "raman_active": true, "kinetic_energy": "Fe 67%, Sr 17%, N 15%"}, {"frequency_cm-1": 222, "symmetry": "Au", "relative_intensity": 13, "raman_active": false, "kinetic_energy": "Fe 50%, Sr 31%, N 19%"}, {"frequency_cm-1": 223, "symmetry": "Ag", "relative_intensity": null, "raman_active": true, "kinetic_energy": "Fe 79%"}, {"frequency_cm-1": 228, "symmetry": "Au", "relative_intensity": 9, "raman_active": false, "kinetic_energy": "Fe 67%, N 18%, Sr 15%"}, {"frequency_cm-1": 235, "symmetry": "Au", "relative_intensity": 4, "raman_active": false, "kinetic_energy": "Fe 77%, N 20%"}, {"frequency_cm-1": 244, "symmetry": "Ag", "relative_intensity": null, "raman_active": true, "kinetic_energy": "Fe 80%"}, {"frequency_cm-1": 260, "symmetry": "Au", "relative_intensity": 8, "raman_active": false, "kinetic_energy": "Fe 72%, N 17%"}, {"frequency_cm-1": 280, "symmetry": "Ag", "relative_intensity": null, "raman_active": true, "kinetic_energy": "N 50%, Fe 47%"}, {"frequency_cm-1": 281, "symmetry": "Au", "relative_intensity": 6, "raman_active": false, "kinetic_energy": "Fe 84%"}, {"frequency_cm-1": 289, "symmetry": "Au", "relative_intensity": 6, "raman_active": false, "kinetic_energy": "N 72%, Fe 20%"}, {"frequency_cm-1": 304, "symmetry": "Ag", "relative_intensity": null, "raman_active": true, "kinetic_energy": "N 67%, Fe 29%"}, {"frequency_cm-1": 309, "symmetry": "Ag", "relative_intensity": null, "raman_active": true, "kinetic_energy": "Fe 59%, N 37%"}, {"frequency_cm-1": 321, "symmetry": "Au", "relative_intensity": 7, "raman_active": false, "kinetic_energy": "N 84%"}, {"frequency_cm-1": 325, "symmetry": "Ag", "relative_intensity": null, "raman_active": true, "kinetic_energy": "Fe 51%, N 47%"}, {"frequency_cm-1": 332, "symmetry": "Au", "relative_intensity": 20, "raman_active": false, "kinetic_energy": "N 83%, Fe 16%"}, {"frequency_cm-1": 341, "symmetry": "Ag", "relative_intensity": null, "raman_active": true, "kinetic_energy": "N 75%, Fe 22%"}, {"frequency_cm-1": 361, "symmetry": "Au", "relative_intensity": 11, "raman_active": false, "kinetic_energy": "N 76%, Fe 23%"}, {"frequency_cm-1": 364, "symmetry": "Ag", "relative_intensity": null, "raman_active": true, "kinetic_energy": "N 72%, Fe 27%"}, {"frequency_cm-1": 368, "symmetry": "Ag", "relative_intensity": null, "raman_active": true, "kinetic_energy": "N 67%, Fe 32%"}, {"frequency_cm-1": 371, "symmetry": "Au", "relative_intensity": 25, "raman_active": false, "kinetic_energy": "N 76%, Fe 24%"}, {"frequency_cm-1": 388, "symmetry": "Ag", "relative_intensity": null, "raman_active": true, "kinetic_energy": "N 85%"}, {"frequency_cm-1": 400, "symmetry": "Au", "relative_intensity": 21, "raman_active": false, "kinetic_energy": "N 86%"}, {"frequency_cm-1": 419, "symmetry": "Ag", "relative_intensity": null, "raman_active": true, "kinetic_energy": "N 85%", "motion": "stretches Fe–N"}, {"frequency_cm-1": 422, "symmetry": "Au", "relative_intensity": 37, "raman_active": false, "kinetic_energy": "N 82%, Fe 18%", "motion": "stretches Fe–N"}, {"frequency_cm-1": 434, "symmetry": "Au", "relative_intensity": 95, "raman_active": false, "kinetic_energy": "N 91%", "motion": "stretches Fe–N"}, {"frequency_cm-1": 450, "symmetry": "Ag", "relative_intensity": null, "raman_active": true, "kinetic_energy": "N 89%", "motion": "stretches Fe–N"}, {"frequency_cm-1": 465, "symmetry": "Ag", "relative_intensity": null, "raman_active": true, "kinetic_energy": "N 89%", "motion": "stretches Fe–N"}, {"frequency_cm-1": 472, "symmetry": "Au", "relative_intensity": 90, "raman_active": false, "kinetic_energy": "N 88%", "motion": "stretches Fe–N"}, {"frequency_cm-1": 485, "symmetry": "Ag", "relative_intensity": null, "raman_active": true, "kinetic_energy": "N 94%", "motion": "stretches Fe–N"}, {"frequency_cm-1": 485, "symmetry": "Au", "relative_intensity": 97, "raman_active": false, "kinetic_energy": "N 86%", "motion": "stretches Fe–N"}, {"frequency_cm-1": 531, "symmetry": "Au", "relative_intensity": 100, "raman_active": false, "kinetic_energy": "N 83%, Fe 17%", "motion": "stretches Fe–N"}, {"frequency_cm-1": 547, "symmetry": "Au", "relative_intensity": 66, "raman_active": false, "kinetic_energy": "N 92%", "motion": "stretches Fe–N"}, {"frequency_cm-1": 556, "symmetry": "Ag", "relative_intensity": null, "raman_active": true, "kinetic_energy": "N 87%", "motion": "stretches Fe–N"}, {"frequency_cm-1": 560, "symmetry": "Au", "relative_intensity": 80, "raman_active": false, "kinetic_energy": "N 87%", "motion": "stretches Fe–N"}, {"frequency_cm-1": 594, "symmetry": "Ag", "relative_intensity": null, "raman_active": true, "kinetic_energy": "N 95%", "motion": "stretches Fe–N"}, {"frequency_cm-1": 623, "symmetry": "Ag", "relative_intensity": null, "raman_active": true, "kinetic_energy": "N 95%", "motion": "stretches Fe–N"}, {"frequency_cm-1": 648, "symmetry": "Ag", "relative_intensity": null, "raman_active": true, "kinetic_energy": "N 95%", "motion": "stretches Fe–N"}, {"frequency_cm-1": 658, "symmetry": "Au", "relative_intensity": 23, "raman_active": false, "kinetic_energy": "N 96%", "motion": "stretches Fe–N"}, {"frequency_cm-1": 686, "symmetry": "Au", "relative_intensity": 48, "raman_active": false, "kinetic_energy": "N 92%", "motion": "stretches Fe–N"}, {"frequency_cm-1": 691, "symmetry": "Ag", "relative_intensity": null, "raman_active": true, "kinetic_energy": "N 93%", "motion": "stretches Fe–N"}]}, "ground_state": {"method": "r²SCAN", "program": "dft", "energy_above_hull_meV_per_atom": 0, "magnetic_order": "antiferromagnetic"}, "notes_on_the_results": {"notes": ["The second strongest line, at 485 cm⁻¹, is 97% as strong as the strongest, so a small error could make them change places.", "The Born charges, as means over directions and each element's atoms, are 2.55 for Sr, 1.68 for Fe and −2.54 for N. A line's dipole needn't follow from the mean Born charges, since their principal values run from 1.87 to 3.32 for Sr, from 0.75 to 2.42 for Fe and from −4.66 to −1.20 for N.", "The remaining notes are on the crystal's structure and ground state.", "Without a U, the gap in r²SCAN of a compound with moments on an open d shell can be several times too narrow."]}, "run_times": {"this_property": ["r²SCAN finite-difference Γ-point phonons with their ground state (22 atoms, 84 k-points, spin-polarised): 72 min on 16 vCPUs (Intel Xeon).", "r²SCAN single point with Berry-phase polarisation, 67 runs (22 atoms, 175 k-points, spin-polarised): 46 s to 3.3 min each on 16 vCPUs, summing to 1.8 h.", "HSE06 single point (22 atoms, 36 k-points, spin-polarised): 70 s on 16 vCPUs (AMD EPYC).", "HSE06 DFPT permittivity and Born charges with their ground state (22 atoms, 36 k-points, further k-points of its own for the field's response, spin-polarised): 34 min on 32 vCPUs (Intel Xeon).", "Together these used 67 vCPU-hours."]}}